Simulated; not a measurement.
{"formula": "Cs2KUCl6", "space_group": "Fm-3m", "property": "Bader charges", "method": {"name": "r²SCAN+U (U = 1 eV on uranium), with Bader's analysis of the density", "program": "our DFT code", "known_error": "In our tests on over 100 crystals, our DFT code's and VASP's mean charges of an element differed by 0.01 e in the median, and by about 0.3 e at most, in perchlorates, where our DFT code's match a calculation with all the electrons."}, "notes": ["A Bader charge is not an oxidation state: in a salt it's usually smaller, and in an alloy it also counts how the atoms share the space.", "Our own script averages the atoms' charges, and gives any maximum of the density on a bond between two like atoms of a non-metal or metalloid to those atoms.", "The values leave out spin–orbit coupling.", "The remaining notes are on the crystal's structure and ground state.", "The ground state's moments on uranium are the spins alone, without the orbital moments that spin–orbit coupling brings. The real moments on uranium, and their order, may be quite different, or they may vanish.", "In our tests on UO₂, CeO₂ and CeF₃, the gap in r²SCAN+U was about 1 to 3 eV too narrow (against the measured gaps in Chen and Kaltsoyannis, J. Phys. Chem. C 126, 11426, 2022; Lukens et al., Chemical Science, 2023; and Itoh et al., Journal of Luminescence, 2009).", "With spin–orbit coupling a gap in r²SCAN+U is usually too narrow, so it needn't be nearer the real one than the gap without.", "r²SCAN+U can choose the wrong magnetic order, or give one to a crystal that really has none."], "caution": "The crystal's structure or ground state is in some doubt; see the notes after the results.", "values": {"mean_charges_e": {"Cs": 0.91, "K": 0.85, "U": 2.11, "Cl": -0.8}, "mean_basin_volumes_Å3": {"Cs": 45.1, "K": 19.5, "U": 21.2, "Cl": 39.1}}, "structure": {"cell": {"a": 11.435}, "sites": [["Cs", "8c", 0.25, 0.25, 0.25], ["K", "4a", 0, 0, 0], ["U", "4b", 0.5, 0.5, 0.5], ["Cl", "24e", 0.2598, 0, 0]], "relaxed_in": "r²SCAN+U (U = 1 eV on uranium)", "starting_structure": "a calculated one from the Alexandria database"}, "ground_state": {"method": "r²SCAN+U", "program": "our DFT code", "energy_above_hull_meV_per_atom": 21, "magnetic_order": "ferromagnetic", "kind_of_order_is_decided_in_this_method": false}, "notes_on_the_results": {"notes": ["The basins leave out 2% of the cell, where the density is under 0.001 electrons per bohr³.", "The remaining notes are on the crystal's structure and ground state.", "The magnetic order is undecided, since the lowest states are too close to rank with confidence. The spins lie 8.1 Å or more apart and hardly couple, so they would be paramagnetic at all but the lowest temperatures."]}, "run_times": {"this_property": ["Our DFT code, r²SCAN+U single point with Bader charges (10 atoms, 128 k-points, spin-polarised): 32 s on 4 vCPUs (Intel Xeon)."]}}